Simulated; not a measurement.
{"formula": "RhPd3In4", "space_group": "P4/mmm", "property": "relaxed structure and formation energy", "method": {"name": "r²SCAN", "program": "dft", "known_error": "On alloys and other crystals with few anions or none in our tests, it missed measured formation enthalpies by 0.05 eV per atom and volumes by 1.5% on average. Its competing phases and elements may have used any of our builds. Put on one zero, their energies agreed within 0.13 meV per atom in nine of ten, but about one magnetic run in fifty ended in another state."}, "notes": ["A learned potential took the relaxation's first steps, and DFT finished it. No distortion of lower symmetry was looked for, except any that an order of spins or orbitals brings, so the crystal may be unstable against one.", "The hull is built from a list of measured and predicted phases of these elements, in the same method. Most of those were relaxed by a learned potential and then loosely by DFT, which in a few left the potential's cell as it was.", "In our tests the cohesive energies of 22 transition metals missed by 0.4 eV per atom on average, and a compound carries its elements' errors in proportion.", "The states at the Fermi level are averaged over about 0.1 eV.", "A label such as Pd1 counts that element's sites, in the structure's order.", "The formation energy is relative to fcc Rh, fcc Pd (ferromagnetic in r²SCAN, unlike the real metal; the moments lower that metal by about 10 meV per Pd atom) and tetragonal In.", "Our list of phases has no other structure of this formula, so none was compared."], "caution": "Some of these results are doubtful; see the notes after them.", "values": {"formation_energy_eV_per_atom": -0.545, "energy_above_hull_meV_per_atom": 13, "cohesive_energy_eV_per_atom": 3.96, "band_gap_eV": 0.0, "states_at_fermi_level_per_eV_per_atom": 0.36, "unenhanced_sommerfeld_coefficient_mJ_per_K2_per_mol_of_atoms": 0.85, "density_g_per_cm3": 10.64, "volume_Å3_per_atom": 17.19, "magnetic_order": "antiferromagnetic", "kind_of_order_is_decided_in_this_method": false, "net_moment_μB_per_formula_unit": 0.0, "dimensions_of_bonding": 3, "is_polar": false, "nearest_neighbours_Å": {"Rh–In": 2.79, "Pd–In": 2.82}, "neighbours": {"Rh": "8 In at 2.79 Å, 4 Rh at 3.22 Å and 2 Pd at 3.28 Å", "Pd1": "8 In at 2.83 Å and 4 Pd at 3.22 Å", "Pd2": "8 In (4 at 2.82 and 4 at 2.83 Å), 4 Pd at 3.22 Å and 1 Rh at 3.28 Å", "In1": "4 Rh at 2.79 Å, 4 Pd at 2.82 Å and 5 In (4 at 3.22 and 1 at 3.23 Å)", "In2": "8 Pd at 2.83 Å and 4 In at 3.22 Å"}, "lowest_mixture_of_other_formulas": [{"formula": "Pd13In9", "space_group": "P-3m1", "share_of_atoms": 0.393, "formation_energy_eV_per_atom": -0.588, "structure_is_by_analogy": true}, {"formula": "Pd2In3", "space_group": "P-3m1", "share_of_atoms": 0.357, "formation_energy_eV_per_atom": -0.556, "structure_is_from": "the Materials Project"}, {"formula": "RhIn", "space_group": "Pm-3m", "share_of_atoms": 0.25, "formation_energy_eV_per_atom": -0.515, "structure_is_from": "the Materials Project"}], "energy_above_that_mixture_meV_per_atom": 13}, "structure": {"cell": {"a": 3.215, "c": 13.306}, "sites": [["Rh", "1a", 0, 0, 0], ["Pd", "1b", 0, 0, 0.5], ["Pd", "2g", 0, 0, 0.2467], ["In", "2h", 0.5, 0.5, 0.1214], ["In", "2h", 0.5, 0.5, 0.3739]], "relaxed_in": "r²SCAN", "before_relaxation": {"source": "a calculated one from the Alexandria database", "space_group": "P4/mmm", "cell": {"a": 3.253, "c": 13.379}, "sites": [["Rh", "1a", 0, 0, 0], ["Pd", "1b", 0, 0, 0.5], ["Pd", "2g", 0, 0, 0.2464], ["In", "2h", 0.5, 0.5, 0.1217], ["In", "2h", 0.5, 0.5, 0.3738]]}}, "notes_on_the_results": {"notes": ["The relaxed crystal is itself among the listed phases, one from Alexandria.", "The magnetic order is undecided, since the lowest states are too close to rank with confidence. DFT often gives a metal weak moments that the real one lacks, so this one's may not be real."]}, "run_times": {"relaxation_and_ground_state": ["The learned potential PET-MAD, first guess at the structure, which DFT may not use (8 atoms): 9 s on 4 vCPUs (Intel Xeon).", "r²SCAN single point, 7 runs: from 8 s (8 atoms, 256 k-points, light settings) to 48 s (16 atoms, 128 k-points, spin-polarised, light settings) on 4 vCPUs (AMD EPYC), summing to 3.0 min.", "r²SCAN single point, 3 runs (16 atoms, spin-polarised): from 21 s (128 k-points, light settings) to 23 s (338 k-points) on 16 vCPUs (AMD EPYC), summing to 66 s.", "r²SCAN relaxation (8 atoms, 256 k-points, spin-polarised, 4 steps): 9 s on 16 vCPUs (AMD EPYC).", "r²SCAN single point with band energies (16 atoms, 338 k-points, bands at 102 k-points, spin-polarised): 29 s on 16 vCPUs (AMD EPYC).", "Together these used 40 vCPU-minutes."]}}